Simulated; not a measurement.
{"formula": "AgGaSiSe4", "space_group": "I-4", "property": "Bader charges", "method": {"name": "r²SCAN+rVV10, with Bader's analysis of the density", "program": "our DFT code", "known_error": "In our tests on over 100 crystals, our DFT code's and VASP's mean charges of an element differed by 0.01 e in the median, and by about 0.3 e at most, in perchlorates, where our DFT code's match a calculation with all the electrons."}, "notes": ["A Bader charge is not an oxidation state: in a salt it's usually smaller, and in an alloy it also counts how the atoms share the space.", "Our own script averages the atoms' charges, and gives any maximum of the density on a bond between two like atoms of a non-metal or metalloid to those atoms.", "The remaining notes are on the crystal's structure and ground state.", "r²SCAN+rVV10 puts Cu's and Ag's filled d levels too high, so such a compound's gap is typically 0.6 to 1.1 eV too narrow, and can close."], "values": {"mean_charges_e": {"Ag": 0.34, "Ga": 1.07, "Si": 2.19, "Se": -0.9}, "mean_basin_volumes_Å3": {"Ag": 22.4, "Ga": 14.6, "Si": 8.8, "Se": 32.1}}, "structure": {"cell": {"a": 5.913, "c": 9.972}, "sites": [["Ag", "2a", 0, 0, 0], ["Ga", "2b", 0, 0, 0.5], ["Si", "2c", 0, 0.5, 0.25], ["Se", "8g", 0.2249, 0.2444, 0.3587]], "relaxed_in": "r²SCAN+rVV10", "starting_structure": "a calculated one from the Alexandria database"}, "ground_state": {"method": "r²SCAN+rVV10", "program": "our DFT code", "energy_above_hull_meV_per_atom": 0, "magnetic_order": "none"}, "run_times": {"this_property": ["Our DFT code, r²SCAN+rVV10 single point with Bader charges (7 atoms, 245 k-points): 33 s on 4 vCPUs (AMD EPYC)."]}}